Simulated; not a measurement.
{"formula": "C24H27N3O8SZn", "space_group": "P1", "property": "electric field gradients and quadrupole couplings", "method": {"name": "r²SCAN+rVV10", "program": "dft", "known_error": "In our tests on 74 crystals, 83 quadrupole couplings of various elements lay typically 10% from the measured ones, and within 25% four times in five, though small ones can be far off."}, "notes": ["The gradients are for atoms at rest. Vzz is the tensor's principal value of largest size. A coupling is the size of eQVzz/h, for the isotope's tabulated quadrupole moment Q (Stone, IAEA, INDC(NDS)-0833, 2021). A site's number counts its element's sites in the structure's order.", "Our tests had no ²H, and no ¹⁴N in a molecule. Where water or a CH₃, NH₃ or NH₄ group turns, a measured coupling is an average, and can be far smaller.", "The remaining notes are on the crystal's structure and ground state.", "The gap in r²SCAN+rVV10 is typically 20 to 30% too narrow, by our tests."], "caution": "Some of these results are doubtful; see the notes after them.", "values": {"sites": {"N1": {"Vzz_1e21_V_per_m2": -7.01, "asymmetry": 0.17, "Vzz_axis": "at 59° to its shortest bond (to C)", "isotope": "14N", "quadrupole_coupling_size_MHz": 3.47, "highest_NQR_line_MHz": 2.74}, "N2": {"Vzz_1e21_V_per_m2": -6.99, "asymmetry": 0.17, "Vzz_axis": "at 59° to its shortest bond (to C)", "isotope": "14N", "quadrupole_coupling_size_MHz": 3.45, "highest_NQR_line_MHz": 2.73}, "N3": {"Vzz_1e21_V_per_m2": -11.1, "asymmetry": 0.3, "Vzz_axis": "at 81° to the line to its nearest atom, an H", "isotope": "14N", "quadrupole_coupling_size_MHz": 5.49, "highest_NQR_line_MHz": 4.53}, "H1": {"Vzz_1e21_V_per_m2": 2.25, "asymmetry": 0.17, "isotope": "2H", "quadrupole_coupling_size_MHz": 0.156, "highest_NQR_line_MHz": 0.123}, "H2": {"Vzz_1e21_V_per_m2": 2.87, "asymmetry": 0.06, "isotope": "2H", "quadrupole_coupling_size_MHz": 0.198, "highest_NQR_line_MHz": 0.152}, "H3": {"Vzz_1e21_V_per_m2": 2.67, "asymmetry": 0.02, "isotope": "2H", "quadrupole_coupling_size_MHz": 0.184, "highest_NQR_line_MHz": 0.139}, "H4": {"Vzz_1e21_V_per_m2": 2.72, "asymmetry": 0.09, "isotope": "2H", "quadrupole_coupling_size_MHz": 0.188, "highest_NQR_line_MHz": 0.145}, "H5": {"Vzz_1e21_V_per_m2": 3.17, "asymmetry": 0.11, "isotope": "2H", "quadrupole_coupling_size_MHz": 0.219, "highest_NQR_line_MHz": 0.171}, "H6": {"Vzz_1e21_V_per_m2": 2.57, "asymmetry": 0.07, "isotope": "2H", "quadrupole_coupling_size_MHz": 0.177, "highest_NQR_line_MHz": 0.136}, "H7": {"Vzz_1e21_V_per_m2": 2.8, "asymmetry": 0.03, "isotope": "2H", "quadrupole_coupling_size_MHz": 0.193, "highest_NQR_line_MHz": 0.146}, "H8": {"Vzz_1e21_V_per_m2": 2.8, "asymmetry": 0.07, "isotope": "2H", "quadrupole_coupling_size_MHz": 0.193, "highest_NQR_line_MHz": 0.149}, "H9": {"Vzz_1e21_V_per_m2": 2.7, "asymmetry": 0.09, "isotope": "2H", "quadrupole_coupling_size_MHz": 0.186, "highest_NQR_line_MHz": 0.144}, "H10": {"Vzz_1e21_V_per_m2": 2.83, "asymmetry": 0.08, "isotope": "2H", "quadrupole_coupling_size_MHz": 0.195, "highest_NQR_line_MHz": 0.15}, "H11": {"Vzz_1e21_V_per_m2": 2.71, "asymmetry": 0.08, "isotope": "2H", "quadrupole_coupling_size_MHz": 0.187, "highest_NQR_line_MHz": 0.144}, "H12": {"Vzz_1e21_V_per_m2": 2.82, "asymmetry": 0.06, "isotope": "2H", "quadrupole_coupling_size_MHz": 0.195, "highest_NQR_line_MHz": 0.149}, "H13": {"Vzz_1e21_V_per_m2": 2.73, "asymmetry": 0.03, "isotope": "2H", "quadrupole_coupling_size_MHz": 0.189, "highest_NQR_line_MHz": 0.143}, "H14": {"Vzz_1e21_V_per_m2": 2.74, "asymmetry": 0.03, "isotope": "2H", "quadrupole_coupling_size_MHz": 0.19, "highest_NQR_line_MHz": 0.144}, "H15": {"Vzz_1e21_V_per_m2": 2.71, "asymmetry": 0.02, "isotope": "2H", "quadrupole_coupling_size_MHz": 0.187, "highest_NQR_line_MHz": 0.141}, "H16": {"Vzz_1e21_V_per_m2": 2.75, "asymmetry": 0.04, "isotope": "2H", "quadrupole_coupling_size_MHz": 0.19, "highest_NQR_line_MHz": 0.144}, "H17": {"Vzz_1e21_V_per_m2": 3.48, "asymmetry": 0.1, "isotope": "2H", "quadrupole_coupling_size_MHz": 0.24, "highest_NQR_line_MHz": 0.186}, "H18": {"Vzz_1e21_V_per_m2": 2.33, "asymmetry": 0.17, "isotope": "2H", "quadrupole_coupling_size_MHz": 0.161, "highest_NQR_line_MHz": 0.128}, "H19": {"Vzz_1e21_V_per_m2": 2.7, "asymmetry": 0.05, "isotope": "2H", "quadrupole_coupling_size_MHz": 0.187, "highest_NQR_line_MHz": 0.142}, "H20": {"Vzz_1e21_V_per_m2": 3.17, "asymmetry": 0.22, "isotope": "2H", "quadrupole_coupling_size_MHz": 0.219, "highest_NQR_line_MHz": 0.176}, "H21": {"Vzz_1e21_V_per_m2": 2.83, "asymmetry": 0.07, "isotope": "2H", "quadrupole_coupling_size_MHz": 0.196, "highest_NQR_line_MHz": 0.15}, "H22": {"Vzz_1e21_V_per_m2": 2.71, "asymmetry": 0.08, "isotope": "2H", "quadrupole_coupling_size_MHz": 0.187, "highest_NQR_line_MHz": 0.144}, "H23": {"Vzz_1e21_V_per_m2": 2.79, "asymmetry": 0.07, "isotope": "2H", "quadrupole_coupling_size_MHz": 0.193, "highest_NQR_line_MHz": 0.148}, "H24": {"Vzz_1e21_V_per_m2": 2.85, "asymmetry": 0.08, "isotope": "2H", "quadrupole_coupling_size_MHz": 0.197, "highest_NQR_line_MHz": 0.152}, "H25": {"Vzz_1e21_V_per_m2": 2.85, "asymmetry": 0.08, "isotope": "2H", "quadrupole_coupling_size_MHz": 0.197, "highest_NQR_line_MHz": 0.152}, "H26": {"Vzz_1e21_V_per_m2": 2.91, "asymmetry": 0.07, "isotope": "2H", "quadrupole_coupling_size_MHz": 0.201, "highest_NQR_line_MHz": 0.154}, "H27": {"Vzz_1e21_V_per_m2": 2.85, "asymmetry": 0.05, "isotope": "2H", "quadrupole_coupling_size_MHz": 0.197, "highest_NQR_line_MHz": 0.15}, "Zn": {"Vzz_1e21_V_per_m2": -3.15, "asymmetry": 0.52, "isotope": "67Zn", "quadrupole_coupling_size_MHz": 9.29, "highest_NQR_line_MHz": 2.66}, "C1": {"Vzz_1e21_V_per_m2": 3.63, "asymmetry": 0.18}, "C2": {"Vzz_1e21_V_per_m2": 3.12, "asymmetry": 0.48}, "C3": {"Vzz_1e21_V_per_m2": 2.79, "asymmetry": 0.09}, "C4": {"Vzz_1e21_V_per_m2": 3.15, "asymmetry": 0.79}, "C5": {"Vzz_1e21_V_per_m2": 3.21, "asymmetry": 0.79}, "C6": {"Vzz_1e21_V_per_m2": 3.91, "asymmetry": 0.43}, "C7": {"Vzz_1e21_V_per_m2": 2.87, "asymmetry": 0.11}, "C8": {"Vzz_1e21_V_per_m2": 2.77, "asymmetry": 0.07}, "C9": {"Vzz_1e21_V_per_m2": 3.28, "asymmetry": 0.41}, "C10": {"Vzz_1e21_V_per_m2": -1.11, "asymmetry": 0.96}, "C11": {"Vzz_1e21_V_per_m2": 2.98, "asymmetry": 0.18}, "C12": {"Vzz_1e21_V_per_m2": 0.81, "asymmetry": 0.72}, "C13": {"Vzz_1e21_V_per_m2": 3.41, "asymmetry": 0.2}, "C14": {"Vzz_1e21_V_per_m2": -0.63, "asymmetry": 0.6}, "C15": {"Vzz_1e21_V_per_m2": -2.09, "asymmetry": 0.16}, "C16": {"Vzz_1e21_V_per_m2": 4.01, "asymmetry": 0.41}, "C17": {"Vzz_1e21_V_per_m2": 2.85, "asymmetry": 0.08}, "C18": {"Vzz_1e21_V_per_m2": 3.18, "asymmetry": 0.2}, "C19": {"Vzz_1e21_V_per_m2": 2.83, "asymmetry": 0.11}, "C20": {"Vzz_1e21_V_per_m2": 3.18, "asymmetry": 0.75}, "C21": {"Vzz_1e21_V_per_m2": 3.12, "asymmetry": 0.75}, "C22": {"Vzz_1e21_V_per_m2": 2.77, "asymmetry": 0.09}, "C23": {"Vzz_1e21_V_per_m2": 2.76, "asymmetry": 0.53}, "C24": {"Vzz_1e21_V_per_m2": 3.64, "asymmetry": 0.21}, "O1": {"Vzz_1e21_V_per_m2": -11.4, "asymmetry": 0.64, "isotope": "17O", "quadrupole_coupling_size_MHz": 7.08, "highest_NQR_line_MHz": 1.99}, "O2": {"Vzz_1e21_V_per_m2": -11.4, "asymmetry": 0.69, "isotope": "17O", "quadrupole_coupling_size_MHz": 7.04, "highest_NQR_line_MHz": 1.96}, "O3": {"Vzz_1e21_V_per_m2": -10.4, "asymmetry": 0.91, "isotope": "17O", "quadrupole_coupling_size_MHz": 6.44, "highest_NQR_line_MHz": 1.73}, "O4": {"Vzz_1e21_V_per_m2": -11.7, "asymmetry": 0.82, "isotope": "17O", "quadrupole_coupling_size_MHz": 7.23, "highest_NQR_line_MHz": 1.97}, "O5": {"Vzz_1e21_V_per_m2": 11.5, "asymmetry": 0.22, "isotope": "17O", "quadrupole_coupling_size_MHz": 7.1, "highest_NQR_line_MHz": 2.11}, "O6": {"Vzz_1e21_V_per_m2": -11.1, "asymmetry": 0.88, "isotope": "17O", "quadrupole_coupling_size_MHz": 6.89, "highest_NQR_line_MHz": 1.86}, "O7": {"Vzz_1e21_V_per_m2": -12.8, "asymmetry": 0.46, "isotope": "17O", "quadrupole_coupling_size_MHz": 7.93, "highest_NQR_line_MHz": 2.29}, "O8": {"Vzz_1e21_V_per_m2": 11.8, "asymmetry": 0.15, "isotope": "17O", "quadrupole_coupling_size_MHz": 7.3, "highest_NQR_line_MHz": 2.18}, "S": {"Vzz_1e21_V_per_m2": 3.68, "asymmetry": 0.12, "isotope": "33S", "quadrupole_coupling_size_MHz": 6.18, "highest_NQR_line_MHz": 3.1}}}, "structure": {"cell": {"a": 5.695, "b": 9.082, "c": 11.411, "alpha": 82.53, "beta": 85.12, "gamma": 89.68}, "sites": [["N", "1a", -0.0046, -0.0044, 0.0053], ["N", "1a", 0.0595, 0.7015, 0.3264], ["N", "1a", 0.5926, 0.6242, 0.9291], ["H", "1a", 0.0057, 0.1198, 0.2435], ["H", "1a", 0.1849, 1.0017, 0.6446], ["H", "1a", 0.2072, 0.3679, 0.0825], ["H", "1a", 0.2632, 0.3972, 0.6757], ["H", "1a", 0.2752, 0.083, 0.2228], ["H", "1a", 0.2564, 0.551, 0.9068], ["H", "1a", 0.4283, 0.2398, 0.5185], ["H", "1a", 0.3074, 0.2642, 0.8304], ["H", "1a", 0.3134, 0.098, 0.0181], ["H", "1a", 0.2707, 0.7804, 0.7823], ["H", "1a", 0.3731, 0.7865, 0.3685], ["H", "1a", 0.412, 0.5978, 0.5437], ["H", "1a", 0.3171, 0.1326, 0.4185], ["H", "1a", 0.4649, 0.3398, -0.009], ["H", "1a", 0.4271, 0.4337, 0.2367], ["H", "1a", 0.6205, 0.1811, 0.4029], ["H", "1a", 0.572, 0.8251, 0.1708], ["H", "1a", 0.6332, 0.9836, 0.203], ["H", "1a", 0.6742, 0.495, 0.1394], ["H", "1a", 0.7235, 0.6367, 0.983], ["H", "1a", 0.6433, 0.0644, 0.7832], ["H", "1a", 0.6748, 0.908, 0.9751], ["H", "1a", 0.8753, 0.9858, 0.4653], ["H", "1a", 0.7949, 0.2558, 0.6326], ["H", "1a", 0.7512, 0.5992, 0.2985], ["H", "1a", 0.7625, 0.4034, 0.4679], ["H", "1a", 0.9658, 0.7651, 0.6055], ["Zn", "1a", 0.025, 0.8597, 0.1737], ["C", "1a", 0.0896, 0.4831, 0.5228], ["C", "1a", 0.1098, 0.379, 0.6292], ["C", "1a", 0.163, 0.1869, 0.8578], ["C", "1a", 0.1674, 0.0938, 0.9633], ["C", "1a", 0.2417, 0.6996, 0.3937], ["C", "1a", 0.2311, 0.6737, 0.0516], ["C", "1a", 0.2634, 0.5934, 0.4908], ["C", "1a", 0.3562, 0.95, 0.6359], ["C", "1a", 0.3624, 0.5647, 0.9798], ["C", "1a", 0.3836, 0.4116, 0.0525], ["C", "1a", 0.4046, 0.8258, 0.7141], ["C", "1a", 0.471, 0.1485, 0.4667], ["C", "1a", 0.5246, 0.0108, 0.5466], ["C", "1a", 0.5353, 0.4108, 0.1567], ["C", "1a", 0.6263, 0.7609, 0.7026], ["C", "1a", 0.6563, 0.2631, 0.1867], ["C", "1a", 0.7434, 0.9418, 0.5353], ["C", "1a", 0.7949, 0.8173, 0.6131], ["C", "1a", 0.7948, 0.0763, 0.8327], ["C", "1a", 0.8122, 0.988, 0.94], ["C", "1a", 0.8948, 0.595, 0.3551], ["C", "1a", 0.9023, 0.4855, 0.4507], ["C", "1a", 0.9529, 0.273, 0.6762], ["C", "1a", 0.9724, 0.1798, 0.7885], ["O", "1a", 0.0108, 0.6631, 0.0698], ["O", "1a", 0.1228, 0.0355, 0.253], ["O", "1a", 0.3455, 0.7719, 0.0933], ["O", "1a", 0.5472, 0.1463, 0.171], ["O", "1a", 0.5684, 0.4782, 0.76], ["O", "1a", 0.6726, 0.8747, 0.2191], ["O", "1a", 0.8548, 0.2642, 0.226], ["O", "1a", 0.9483, 0.5938, 0.796], ["S", "1a", 0.6953, 0.5994, 0.7968]], "relaxed_in": "r²SCAN+rVV10", "starting_structure": "a measured one from the Crystallography Open Database"}, "ground_state": {"method": "r²SCAN+rVV10", "program": "dft", "energy_above_hull_meV_per_atom": 188, "magnetic_order": "none"}, "notes_on_the_results": {"notes": ["By Löwdin's projections, N1's p orbital along the axis of Vzz holds 1.59 electrons, and the two across it 1.19 each on average; N2's p orbital along the axis of Vzz holds 1.59 electrons, and the two across it 1.19 each on average; N3's p orbital along the axis of Vzz holds 1.78 electrons, and the two across it 1.25 each on average. These counts move charge from anions to cations, so they compare only between sites with like neighbours, and to about 0.03 electron. In our tests such counts followed large changes of a gradient, but not always those of about 10%.", "Where the asymmetry is near 1, Vzz's sign and axis say little.", "The remaining notes are on the crystal's structure and ground state.", "Its volume ends 6% smaller than in the measured structure from which it began. The calculation leaves out thermal and zero-point expansion."]}, "run_times": {"this_property": ["r²SCAN+rVV10 single point with electric field gradients (64 atoms, 72 k-points): 46 s on 16 vCPUs (AMD EPYC).", "r²SCAN+rVV10 single point (64 atoms, 72 k-points): 69 s on 16 vCPUs (AMD EPYC).", "Together these used 31 vCPU-minutes."]}}